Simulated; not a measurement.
{"formula": "GeWF6", "space_group": "R-3", "property": "refractive index and optical absorption", "method": {"name": "r²SCAN+U by independent particles, moved to HSE06's gap, without excitons, local fields, phonons or spin–orbit coupling", "program": "dft", "known_error": "We have no test on magnets, and in our tests on 54 other crystals with direct gaps over 1.2 eV, it missed the refractive index measured below the gap by 3% on average."}, "notes": ["In a magnet one shift for all transitions is crude, and those within an ion's own shell, which colour many such crystals, are missing. If p, d or f levels of W form a band edge, spin–orbit coupling mixes them, which can brighten a weak or forbidden transition, though not one that parity forbids, and can shrink the spread between polarisations.", "Spin–orbit coupling, which is left out, may change the gap and this spectrum.", "The onsets share the error of HSE06's gap. In our one test on a magnet of a 4d or 5d metal HSE06's gap was about 2 eV wider than the measured one, and in 44 magnetic insulators of 3d metals it missed by 0.7 eV on average.", "The remaining notes are on the crystal's structure and ground state.", "The gap in r²SCAN+U may be too narrow, but a U on Mo or W can also open a gap in a crystal that is really a metal.", "The magnetic orders were compared without spin–orbit coupling, which is strong on W, and can change which is lowest.", "r²SCAN+U can choose the wrong magnetic order, or give one to a crystal that really has none."], "caution": "Some of these results are doubtful; see the notes after them.", "values": {"refractive_index_at_long_wavelengths": 1.73, "electronic_permittivity": 3.0, "refractive_index_at_589_nm": 1.78, "refractive_index_at_589_nm_by_polarisation": {"across c": 1.77, "along c": 1.8}, "birefringence_at_long_wavelengths": 0.029, "birefringence_at_589_nm": 0.031, "abbe_number": null, "onset_of_direct_absorption_at_1_per_μm_eV": 3.05, "onset_above_band_gap_eV": 1.04, "onset_of_direct_absorption_at_10_per_μm_eV": 4.03, "direct_absorption_at_589_nm_per_μm": 0.26, "efficiency_of_an_ideal_solar_cell_0.5_μm_thick_by_direct_absorption_percent": 2.7}, "structure": {"cell": {"a": 5.228, "c": 15.26}, "sites": [["Ge", "3a", 0, 0, 0], ["W", "3b", 0, 0, 0.5], ["F", "18f", 0.0262, 0.37, 0.2451]], "relaxed_in": "r²SCAN+U (U = 3 eV on W)", "starting_structure": "a calculated one from the Alexandria database"}, "ground_state": {"method": "r²SCAN+U", "program": "dft", "energy_above_hull_meV_per_atom": 64, "magnetic_order": "antiferromagnetic", "kind_of_order_is_decided_in_this_method": false}, "notes_on_the_results": {"notes": ["Every transition is moved down by 0.19 eV, which makes the least direct gap 2.03 eV, as in HSE06. The band gap in HSE06 is 2.00 eV, and without phonons nothing is absorbed between the two.", "The transition across r²SCAN+U's least direct gap is forbidden or nearly so: its Kane energy 2|p|²/m is under 0.01 eV. No transition at that point up to 3.0 eV higher has a mean Kane energy of 1 eV.", "Direct absorption that is under 1 per μm, but can still matter in a thick piece, begins at the least direct gap of 2.03 eV.", "Some polarisation reaches 1 per μm at 3.03 eV, but from 3.13 to 3.48 eV none does, and only at 3.70 eV do they all. By axis, it is first reached at 3.03 eV across c and 3.70 eV along c. In between, the strongest absorption falls back to 0.00 per μm, at 3.38 eV.", "Up to 9 eV, the mean ε₂, smoothed by 0.1 eV, has peaks of 0.88 at 4.1 eV, 3.1 at 5.6 eV and 3.8 at 6.5 eV.", "Light of 589 nm lies above the direct gap, so the index there is the real part of a complex one, which we haven't tested and which can change fast with the wavelength. The mean index rises by 0.0344 from 656 to 486 nm, for an Abbe number of 22.6, which doesn't count, since the crystal absorbs at or near those wavelengths.", "Sunlight (AM1.5G) offers 14.5 mA/cm² above the band gap of 2.00 eV, of which a film 500 nm thick on a mirror, with no reflection at its front, absorbs 1.8. With only the radiative loss of a perfect absorber with that gap, a film's efficiency would be 2.7%.", "A weaker band lies below the main absorption, and the onset at 1 per μm may be either's.", "The remaining notes are on the crystal's structure and ground state.", "The magnetic order is undecided, since the lowest states are too close to rank with confidence.", "The gap depends on the order: in r²SCAN+U and on the same k-points, another state, with a net moment of 2.0 μB per formula unit, has a gap that is 0.28 eV narrower."]}, "run_times": {"this_property": ["HSE06 single point with band energies, 2 runs (16 atoms, 32 k-points, bands at 1 k-point, spin-polarised): 28 to 43 s each on 16 vCPUs (AMD EPYC).", "PBEsol+U single point, 2 runs (16 atoms, 16 k-points, spin-polarised): 6 to 7 s each on 4 vCPUs (AMD EPYC).", "PBEsol+U search for the lowest filling of the orbitals (16 atoms, 16 k-points, spin-polarised, light settings): 37 s on 4 vCPUs (AMD EPYC).", "r²SCAN+U single point with independent-particle optics (16 atoms, 196 k-points, 131 bands, k·p interpolation between the k-points, spin-polarised): 43 s on 16 vCPUs (AMD EPYC).", "r²SCAN+U single point with independent-particle optics (16 atoms, 196 k-points, 1 k-point for the optics, 34 empty bands, spin-polarised): 23 s on 16 vCPUs (AMD EPYC).", "Together these used 40 vCPU-minutes."]}}